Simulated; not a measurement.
{"formula": "LuRhO3", "space_group": "Pnma", "property": "effective masses", "method": {"name": "r²SCAN without spin–orbit coupling or phonons, as the bare bands' conductivity masses, averaged over each edge's carriers at 300 K", "program": "The DFT code and BoltzTraP2 26.3.1"}, "notes": ["A carrier's mass is the harmonic mean over directions.", "The distance to the next band is the least at one k-point, among the states within 0.1 eV of the edge.", "r²SCAN puts lutetium's filled 4f level too high, so it may form the valence top here or mix into it, where a real crystal's doesn't.", "The remaining notes are on the crystal's structure and ground state.", "In our tests on compounds of Rh, Ir, Pd, Pt or Au with oxygen or a halogen, the gap in r²SCAN was typically 30 to 50% narrower than HSE06's, which may itself be too wide."], "caution": "Some of these results are doubtful; see the notes after them.", "values": {"electron_mass_mₑ": 3.2, "electron_masses_by_direction_mₑ": {"along c": 2.1, "along a": 2.3, "along b": 23}, "electron_density_of_states_mass_mₑ": 5.0, "effective_density_of_conduction_states_at_300_K_per_cm3": 2.8e+20, "conduction_bottom_at": "Γ", "distance_to_the_next_conduction_band_eV": 0.0, "hole_mass_mₑ": 3.2, "hole_masses_by_direction_mₑ": {"along a": 2.7, "along b": 3.4, "along c": 3.6}, "hole_density_of_states_mass_mₑ": 6.3, "effective_density_of_valence_states_at_300_K_per_cm3": 4e+20, "valence_top_at": "Γ", "distance_to_the_next_valence_band_eV": 0.0}, "structure": {"cell": {"a": 5.687, "b": 7.514, "c": 5.176}, "sites": [["Lu", "4c", 0.0846, 0.25, 0.4688], ["Rh", "4a", 0, 0, 0], ["O", "4c", 0.4426, 0.25, 0.6414], ["O", "8d", 0.1883, 0.5655, 0.6754]], "relaxed_in": "r²SCAN", "starting_structure": "a calculated one from the Materials Project"}, "ground_state": {"method": "r²SCAN", "program": "dft", "energy_above_hull_meV_per_atom": 0, "magnetic_order": "none"}, "notes_on_the_results": {"notes": ["The gap of these bands, 1.37 eV, is well under HSE06's with spin–orbit coupling, 2.75, but HSE06 can overstate the gaps of such compounds, so either may be the nearer."], "on_the_method": {"known_error": "We have no test on bands as narrow as its electrons' and holes', whose masses depend strongly on the functional, and whose real carriers often hop as small polarons."}}, "run_times": {"this_property": ["r²SCAN single point with band energies, 6 runs (20 atoms, 54 k-points): from 12 s (bands at 54 k-points) to 26 s (bands at 320 k-points) on 16 vCPUs (AMD EPYC), summing to 1.9 min.", "BoltzTraP2, band interpolation and Boltzmann transport (20 atoms, 10 bands, 661 irreducible k-points): 24 s on 4 vCPUs (Intel Xeon).", "Together these used 32 vCPU-minutes."]}}